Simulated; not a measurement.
{"series": "AlN with 3 X on cation sites and 1 cation vacancy, in a cell of 48 formula units, as a film at +3% strain", "what_changes": "the element X", "about": "These values are gathered from the members' own records, and the series may have further members that aren't given here. A pair of members is compared in the methods that have both. The methods disagree on it if two put it in opposite orders, each by more than any stated margin, and it's otherwise too close to tell if one is within that margin. Signs are counted likewise. A percentage is null where the mean size is within the margin. Agreement between methods doesn't show that they're right.", "quantities": [{"quantity": "the wurtzite phase's gap, in eV", "methods_and_checks": ["DFT, from structures that the learned potential PET-MAD proposed. Each semilocal functional has its own relaxations, and any other method is a single point on those of r²SCAN+rVV10. A film is a bulk cell, strained from its own composition's stress-free wurtzite phase. The gap counts a defect's level. The nearest checks against measurements follow. The HSE06 gap, against AlScN, AlBN, AlYN and ZnMgO films: 12% off on 13 values (mark 10%); the changes are 39% off; 7 of 8 go the right way. This missed our marks."], "members": [{"member": "Hf", "r²SCAN+rVV10": 3.06, "r²SCAN": 3.05, "PBEsol": 2.45, "LDA": 2.7, "HSE06": 3.78}, {"member": "Zr", "r²SCAN+rVV10": 2.94, "r²SCAN": 2.94, "PBEsol": 2.53, "LDA": 2.52, "HSE06": 3.79}, {"member": "Si", "r²SCAN+rVV10": 3.08, "r²SCAN": 3.09, "PBEsol": 2.45, "LDA": 2.71, "HSE06": 3.83}], "agreement": {"margin": 0.03, "all methods": {"on_each_member's_sign": {"agree": 3, "disagree": 0}, "on_each_pair's_order": {"agree": 0, "disagree": 2, "too_close_to_tell": 1}}, "r²SCAN against r²SCAN+rVV10": {"on_each_member's_sign": {"agree": 3, "disagree": 0}, "on_each_pair's_order": {"agree": 2, "disagree": 0, "too_close_to_tell": 1}, "mean_difference": 0.0, "mean_absolute_difference_as_percent_of_the_mean_size": 0.2, "mean_absolute_difference_in_changes_between_members_as_percent_of_their_mean_size": 14.3}, "PBEsol against r²SCAN+rVV10": {"on_each_member's_sign": {"agree": 3, "disagree": 0}, "on_each_pair's_order": {"agree": 0, "disagree": 2, "too_close_to_tell": 1}, "mean_difference": -0.55, "mean_absolute_difference_as_percent_of_the_mean_size": 18.2, "mean_absolute_difference_in_changes_between_members_as_percent_of_their_mean_size": 157.1}, "LDA against r²SCAN+rVV10": {"on_each_member's_sign": {"agree": 3, "disagree": 0}, "on_each_pair's_order": {"agree": 2, "disagree": 0, "too_close_to_tell": 1}, "mean_difference": -0.383, "mean_absolute_difference_as_percent_of_the_mean_size": 12.7, "mean_absolute_difference_in_changes_between_members_as_percent_of_their_mean_size": 42.9}, "HSE06 against r²SCAN+rVV10": {"on_each_member's_sign": {"agree": 3, "disagree": 0}, "on_each_pair's_order": {"agree": 1, "disagree": 0, "too_close_to_tell": 2}, "mean_difference": 0.773, "mean_absolute_difference_as_percent_of_the_mean_size": 25.6, "mean_absolute_difference_in_changes_between_members_as_percent_of_their_mean_size": 92.9}}}, {"quantity": "the barrier to uniform reversal by the layered hexagonal structure, in meV per formula unit", "methods_and_checks": ["DFT, from structures that the learned potential PET-MAD proposed. Each semilocal functional has its own relaxations, and any other method is a single point on those of r²SCAN+rVV10. A film is a bulk cell, strained from its own composition's stress-free wurtzite phase. A barrier is its top over the starting state, so it leaves out the larger climb from any lower structure on the way. Barriers have no measured values. The nearest checks against measurements follow, for r²SCAN+rVV10. The steepest slope of a uniform reversal's energy against its polarisation, in stress-free cells, against alloy films' coercive fields: 4.0 times as large on 9 values (mark 50%). This missed our marks. In clamped AlScN it's 6 times. Films switch by nuclei and moving walls. That slope's relative changes, against those of coercive fields: the changes are 39% off; 12 of 14 go the right way. This met our marks."], "members": [{"member": "Hf", "r²SCAN+rVV10": 163.1, "r²SCAN": 171.6, "PBEsol": 133.8, "LDA": 132.4, "HSE06": 164.3}, {"member": "Zr", "r²SCAN+rVV10": 142.1, "r²SCAN": 150.7, "PBEsol": 112.6, "LDA": 109.7, "HSE06": 140.1}, {"member": "Si", "r²SCAN+rVV10": 206.4, "r²SCAN": 215.3, "PBEsol": 176.2, "LDA": 174.6, "HSE06": 205.9}], "agreement": {"margin": 2.0, "all methods": {"on_each_member's_sign": {"agree": 3, "disagree": 0}, "on_each_pair's_order": {"agree": 3, "disagree": 0}}, "r²SCAN against r²SCAN+rVV10": {"on_each_member's_sign": {"agree": 3, "disagree": 0}, "on_each_pair's_order": {"agree": 3, "disagree": 0}, "mean_difference": 8.67, "mean_absolute_difference_as_percent_of_the_mean_size": 5.1, "mean_absolute_difference_in_changes_between_members_as_percent_of_their_mean_size": 0.6}, "PBEsol against r²SCAN+rVV10": {"on_each_member's_sign": {"agree": 3, "disagree": 0}, "on_each_pair's_order": {"agree": 3, "disagree": 0}, "mean_difference": -29.7, "mean_absolute_difference_as_percent_of_the_mean_size": 17.4, "mean_absolute_difference_in_changes_between_members_as_percent_of_their_mean_size": 1.4}, "LDA against r²SCAN+rVV10": {"on_each_member's_sign": {"agree": 3, "disagree": 0}, "on_each_pair's_order": {"agree": 3, "disagree": 0}, "mean_difference": -31.6, "mean_absolute_difference_as_percent_of_the_mean_size": 18.5, "mean_absolute_difference_in_changes_between_members_as_percent_of_their_mean_size": 2.6}, "HSE06 against r²SCAN+rVV10": {"on_each_member's_sign": {"agree": 3, "disagree": 0}, "on_each_pair's_order": {"agree": 3, "disagree": 0}, "mean_difference": -0.433, "mean_absolute_difference_as_percent_of_the_mean_size": 0.7, "mean_absolute_difference_in_changes_between_members_as_percent_of_their_mean_size": 5.0}}}, {"quantity": "the barrier on the lowest free path found, in meV per formula unit", "methods_and_checks": ["DFT, from structures that the learned potential PET-MAD proposed. Each semilocal functional has its own relaxations, and any other method is a single point on those of r²SCAN+rVV10. A film is a bulk cell, strained from its own composition's stress-free wurtzite phase. A barrier is its top over the starting state, so it leaves out the larger climb from any lower structure on the way. On a free path the rows of atoms needn't reverse in step, so its barrier depends on the cell's size. The main method is r²SCAN+rVV10. The other methods have only the saddle that is highest in the main one. Barriers have no measured values. The nearest checks against measurements follow, for r²SCAN+rVV10. The steepest slope of a uniform reversal's energy against its polarisation, in stress-free cells, against alloy films' coercive fields: 4.0 times as large on 9 values (mark 50%). This missed our marks. In clamped AlScN it's 6 times. Films switch by nuclei and moving walls. That slope's relative changes, against those of coercive fields: the changes are 39% off; 12 of 14 go the right way. This met our marks."], "members": [{"member": "Hf", "r²SCAN+rVV10": 66.3, "r²SCAN": 64.4, "PBEsol": 63.6, "LDA": 65.7, "HSE06": 64.3}, {"member": "Zr", "r²SCAN+rVV10": 59.6, "r²SCAN": 58.7, "PBEsol": 56.1, "LDA": 56.8, "HSE06": 58.3}, {"member": "Si", "r²SCAN+rVV10": 60.9, "r²SCAN": 59.0, "PBEsol": 58.3, "LDA": 60.2, "HSE06": 59.6}], "agreement": {"margin": 2.0, "all methods": {"on_each_member's_sign": {"agree": 3, "disagree": 0}, "on_each_pair's_order": {"agree": 2, "disagree": 0, "too_close_to_tell": 1}}, "r²SCAN against r²SCAN+rVV10": {"on_each_member's_sign": {"agree": 3, "disagree": 0}, "on_each_pair's_order": {"agree": 2, "disagree": 0, "too_close_to_tell": 1}, "mean_difference": -1.57, "mean_absolute_difference_as_percent_of_the_mean_size": 2.5, "mean_absolute_difference_in_changes_between_members_as_percent_of_their_mean_size": 14.9}, "PBEsol against r²SCAN+rVV10": {"on_each_member's_sign": {"agree": 3, "disagree": 0}, "on_each_pair's_order": {"agree": 2, "disagree": 0, "too_close_to_tell": 1}, "mean_difference": -2.93, "mean_absolute_difference_as_percent_of_the_mean_size": 4.7, "mean_absolute_difference_in_changes_between_members_as_percent_of_their_mean_size": 13.4}, "LDA against r²SCAN+rVV10": {"on_each_member's_sign": {"agree": 3, "disagree": 0}, "on_each_pair's_order": {"agree": 2, "disagree": 0, "too_close_to_tell": 1}, "mean_difference": -1.37, "mean_absolute_difference_as_percent_of_the_mean_size": 2.2, "mean_absolute_difference_in_changes_between_members_as_percent_of_their_mean_size": 32.8}, "HSE06 against r²SCAN+rVV10": {"on_each_member's_sign": {"agree": 3, "disagree": 0}, "on_each_pair's_order": {"agree": 2, "disagree": 0, "too_close_to_tell": 1}, "mean_difference": -1.53, "mean_absolute_difference_as_percent_of_the_mean_size": 2.5, "mean_absolute_difference_in_changes_between_members_as_percent_of_their_mean_size": 10.4}}}, {"quantity": "the polarisation that reverses by the layered hexagonal structure, in μC/cm²", "methods_and_checks": ["DFT, from structures that the learned potential PET-MAD proposed. Each semilocal functional has its own relaxations, and any other method is a single point on those of r²SCAN+rVV10. A film is a bulk cell, strained from its own composition's stress-free wurtzite phase. The nearest checks against measurements follow, for r²SCAN+rVV10. The polarisation, against the remanent one of AlScN, AlBN, AlYN, AlGdN, GaScN and ZnMgO films: 7% off on 15 values (mark 10%); the changes are 37% off; 6 of 6 go the right way. This met our marks."], "members": [{"member": "Hf", "r²SCAN+rVV10": 113.2, "r²SCAN": 113.6, "PBEsol": 111.0, "LDA": 112.4}, {"member": "Zr", "r²SCAN+rVV10": 109.9, "r²SCAN": 110.4, "PBEsol": 107.3, "LDA": 108.4}, {"member": "Si", "r²SCAN+rVV10": 122.7, "r²SCAN": 122.8, "PBEsol": 120.8, "LDA": 122.5}], "agreement": {"margin": 0.3, "all methods": {"on_each_member's_sign": {"agree": 3, "disagree": 0}, "on_each_pair's_order": {"agree": 3, "disagree": 0}}, "r²SCAN against r²SCAN+rVV10": {"on_each_member's_sign": {"agree": 3, "disagree": 0}, "on_each_pair's_order": {"agree": 3, "disagree": 0}, "mean_difference": 0.333, "mean_absolute_difference_as_percent_of_the_mean_size": 0.3, "mean_absolute_difference_in_changes_between_members_as_percent_of_their_mean_size": 3.1}, "PBEsol against r²SCAN+rVV10": {"on_each_member's_sign": {"agree": 3, "disagree": 0}, "on_each_pair's_order": {"agree": 3, "disagree": 0}, "mean_difference": -2.23, "mean_absolute_difference_as_percent_of_the_mean_size": 1.9, "mean_absolute_difference_in_changes_between_members_as_percent_of_their_mean_size": 5.5}, "LDA against r²SCAN+rVV10": {"on_each_member's_sign": {"agree": 3, "disagree": 0}, "on_each_pair's_order": {"agree": 3, "disagree": 0}, "mean_difference": -0.833, "mean_absolute_difference_as_percent_of_the_mean_size": 0.7, "mean_absolute_difference_in_changes_between_members_as_percent_of_their_mean_size": 10.2}}}]}